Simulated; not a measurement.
{"material": "amorphous SiO₂/largely crystalline HfO₂ with an oxide layer of 75% Sc and 25% Bi", "family": "dipole layers between amorphous silica and largely crystalline hafnia", "design": {"dopant": "Bi", "codopant": "Sc", "share": 75}, "added_cations_1e14_per_cm2": {"Bi": 1.81, "Sc": 5.44}, "method": "Learned potentials made this structure. NEP89 quenched the two films, and PET-MAD relaxed them, and then, with every mass set to 25 u, melted the middle of the stack at 5000 K, held it at 3200 K for 4.5 ps, cooled it to 1400 K in 9 ps and then to 100 K, and relaxed it. r²SCAN at 500 eV (PAW, Γ point, dipole correction) then relaxed it for up to 12 steps, towards 0.12 eV/Å. Atoms tagged 0 stayed where the potentials put them, and those tagged 2 moved as one body. The undoped stacks' and crystalline oxides' values were calculated beforehand in the DFT code, with the same PAW files. A threshold shift is the vacuum step of a blank, which is the same stack with a layer of HfO₂, less this stack's.", "check_against_measurements": "This method missed its check: for six elements, differences between mean shifts were 0.32 V off, where 0.25 was allowed and predicting no change gives 0.44. That supports a large change's direction, and not its size. The other quantities are unchecked. No measured shift was compared for Bi. Measured with Sc alone, in other stacks: −0.05 V for a whole film of its oxide, with fixed charge taken out (Adachi et al., ECS Transactions 11(4), 157, 2007).", "limits": "There is no silicon channel, gate metal or fixed charge, and the layer was put at the interface by hand. The potentials have no explicit long-range electrostatics. PET-MAD's energies favour large dipoles more than r²SCAN's do, so it probably exaggerates differences between layers. The slab's free faces can set its gap. The melt's height is fixed by an assumed volume for each oxide, which the added thickness mostly repeats.", "note": "This is one small glass. Its step scatters from glass to glass by 0.6 to 1.2 V, depending on the layer, so only the mean of many is a prediction. A state's shares are as the DFT code divides it among the atoms, and another division would give other shares.", "zero_of_the_shifts": "The blank only adds HfO₂ to HfO₂, which should shift nothing, yet its vacuum step lies 0.26 ± 0.05 V from that of the stack with no layer, for an unknown cause. So the zero of these shifts is unsure by about that much, and those from the blank were mostly more negative than the measured ones.", "threshold_shift_of_all_cells_V": {"mean": -0.292, "standard_error": 0.066, "cells": 126, "mean_from_the_stack_with_no_layer": -0.022}, "r2SCAN": {"vacuum_step_hafnia_less_silica_eV": -2.093, "slab_gap_eV": 3.724, "highest_filled_state_shares": {"O": 0.95, "Si": 0.04, "Hf": 0.0, "Sc": 0.01, "Bi": 0.0}, "lowest_empty_state_shares": {"O": 0.33, "Si": 0.01, "Hf": 0.16, "Sc": 0.32, "Bi": 0.18}, "threshold_shift_V": 1.209, "largest_force_left_eV_per_angstrom": 1.757, "dopants": {"Bi": {"effective_coordination_number": 4.21, "oxygen_bond_angstrom": 2.254, "share_of_its_oxygens_on_Si": 0.0, "share_of_its_oxygens_on_Hf": 0.9}, "Sc": {"effective_coordination_number": 4.44, "oxygen_bond_angstrom": 2.07, "share_of_its_oxygens_on_Si": 0.52, "share_of_its_oxygens_on_Hf": 0.43}}, "Si_O_Si_bridges": 43, "oxygens_on_one_Si": 10, "O_O_bonds": 0}, "structure_from_the_learned_potentials": {"cell_angstrom": [10.5, 10.5, 29.0], "elements": "O Si O O O O Si O O O Si O O Si O O Si Si Si O O Si O O O Si Si O Si O O O Si O O Si Si O O Si O Si O Si O O O O Si Si O O Si O O Si O O Si O O O O O O O Si O O O Si O O O Hf O O O O O Hf O O Hf O O Hf O O O Hf O O O Hf O O O Hf O Hf O O O O O O O O O O O Hf O O Hf Hf Hf O O Hf O O Hf Hf Hf Hf Hf Hf Hf O O O Hf Hf Hf O O O O O O Hf O Sc O O Bi O Bi Sc O O Sc O O Sc Sc O O O Sc O O", "tags": "01001000101100110111010010110011010010011000100000010010000101110110111111221222111211221221211221211122211212222211212222212122211111112111121211111111111111111111", "positions_angstrom": [[7.891, 5.193, 6.428], [9.304, 1.728, 10.483], [6.822, 0.282, 8.158], [1.609, 0.13, 8.108], [3.768, 1.497, 12.167], [0.536, 1.276, 5.987], [8.693, 3.921, 7.092], [8.406, 7.182, 8.129], [4.876, 8.378, 11.807], [0.491, 7.145, 8.022], [8.947, 4.636, 10.22], [7.791, 1.789, 9.969], [2.058, 3.404, 5.478], [9.74, 7.282, 9.068], [9.763, 6.053, 10.181], [7.065, 8.927, 9.987], [4.563, 2.6, 8.367], [3.901, 9.144, 10.775], [3.612, 5.593, 11.895], [7.539, 5.066, 10.972], [5.439, 8.671, 7.861], [2.308, 0.862, 11.831], [3.94, 5.146, 5.34], [1.858, 6.798, 5.749], [3.288, 5.69, 10.311], [4.308, 0.776, 6.038], [6.497, 4.521, 12.135], [2.626, 9.812, 11.523], [6.03, 9.64, 9.012], [7.02, 7.79, 5.955], [9.654, 6.621, 13.954], [9.189, 9.068, 14.804], [7.302, 1.797, 8.424], [9.935, 8.629, 9.985], [4.41, 7.724, 5.594], [0.564, 7.515, 6.425], [8.722, 7.943, 13.718], [9.622, 7.086, 5.798], [4.414, 2.258, 5.289], [4.238, 2.842, 11.446], [1.305, 1.125, 13.046], [1.221, 1.483, 8.911], [6.127, 2.892, 8.464], [3.434, 6.524, 6.075], [7.329, 4.419, 13.489], [3.928, 3.719, 7.412], [5.436, 10.142, 5.681], [4.317, 1.161, 7.63], [8.194, 6.815, 6.549], [3.628, 3.622, 5.823], [8.135, 2.38, 7.14], [5.303, 5.68, 12.195], [0.884, 2.815, 6.407], [3.536, 6.479, 7.685], [10.116, 1.45, 9.122], [1.424, 10.497, 6.487], [8.848, 4.271, 8.653], [2.868, 0.084, 5.75], [5.616, 8.594, 6.245], [9.569, 3.296, 10.989], [0.703, 9.109, 6.168], [7.224, 7.382, 14.041], [0.262, 8.94, 12.665], [4.797, 10.232, 9.918], [10.112, 3.799, 6.319], [5.808, 3.123, 11.739], [3.96, 6.737, 9.228], [1.507, 2.741, 7.924], [5.526, 6.65, 9.561], [9.628, 8.518, 18.467], [9.693, 9.251, 11.459], [3.271, 8.149, 9.661], [1.254, 5.948, 18.106], [8.421, 5.97, 18.033], [10.08, 0.631, 22.181], [8.333, 10.015, 21.894], [10.072, 6.249, 20.045], [6.581, 9.693, 23.706], [8.332, 7.291, 21.702], [8.328, 2.042, 21.695], [6.559, 5.014, 17.81], [3.45, 1.48, 15.489], [2.696, 6.514, 12.833], [4.83, 8.546, 23.283], [6.6, 6.02, 19.934], [6.486, 1.159, 16.357], [1.329, 8.547, 23.287], [1.329, 4.769, 21.897], [3.023, 0.857, 20.126], [4.83, 10.016, 21.892], [8.329, 3.293, 23.281], [6.688, 8.596, 19.34], [8.331, 4.766, 21.895], [5.198, 3.486, 18.328], [4.9, 7.349, 19.592], [3.081, 2.0, 23.65], [3.085, 7.252, 23.659], [1.753, 1.53, 10.432], [6.58, 5.88, 22.186], [10.158, 0.782, 20.085], [8.517, 1.899, 19.61], [4.429, 1.049, 17.877], [4.828, 4.768, 21.895], [6.577, 7.252, 23.654], [6.579, 2.001, 23.648], [1.608, 9.383, 15.284], [9.56, 1.036, 15.551], [4.826, 7.293, 21.699], [7.26, 9.009, 16.772], [4.828, 2.042, 21.695], [10.076, 1.999, 23.653], [1.329, 10.017, 21.894], [3.08, 0.631, 22.18], [1.327, 7.295, 21.704], [8.51, 0.812, 17.93], [8.312, 7.361, 19.496], [8.331, 8.545, 23.285], [2.907, 10.388, 16.473], [3.079, 9.693, 23.707], [1.326, 2.044, 21.697], [4.828, 3.293, 23.28], [10.082, 9.692, 23.71], [10.077, 7.25, 23.663], [1.334, 1.839, 19.351], [10.079, 5.883, 22.188], [10.067, 4.658, 18.092], [1.328, 3.295, 23.283], [6.582, 0.63, 22.179], [3.079, 5.883, 22.187], [4.577, 2.058, 19.654], [1.58, 0.58, 17.813], [10.198, 3.233, 19.498], [6.487, 1.079, 19.866], [4.935, 2.488, 16.43], [3.0, 4.857, 18.244], [5.886, 9.989, 17.942], [6.579, 4.441, 23.708], [3.121, 6.248, 19.997], [4.253, 8.993, 18.768], [3.568, 4.112, 16.358], [2.895, 3.332, 19.537], [10.079, 4.44, 23.711], [8.208, 2.261, 16.442], [3.078, 4.441, 23.71], [9.141, 9.71, 16.817], [6.603, 6.22, 16.202], [1.267, 3.532, 17.484], [1.154, 7.646, 19.432], [1.469, 5.818, 15.273], [1.683, 3.778, 15.334], [6.081, 7.986, 15.554], [3.361, 4.0, 12.202], [9.356, 4.112, 16.161], [1.263, 7.222, 13.974], [9.491, 0.408, 11.462], [4.733, 6.066, 18.024], [6.45, 7.45, 11.089], [0.251, 10.447, 14.181], [4.687, 9.303, 16.283], [3.978, 2.758, 9.853], [8.413, 8.456, 12.166], [8.039, 5.392, 14.961], [6.645, 3.702, 16.092], [7.993, 3.379, 18.306]]}, "structure_after_r2SCAN": {"cell_angstrom": [10.5, 10.5, 29.0], "elements": "O Si O O O O Si O O O Si O O Si O O Si Si Si O O Si O O O Si Si O Si O O O Si O O Si Si O O Si O Si O Si O O O O Si Si O O Si O O Si O O Si O O O O O O O Si O O O Si O O O Hf O O O O O Hf O O Hf O O Hf O O O Hf O O O Hf O O O Hf O Hf O O O O O O O O O O O Hf O O Hf Hf Hf O O Hf O O Hf Hf Hf Hf Hf Hf Hf O O O Hf Hf Hf O O O O O O Hf O Sc O O Bi O Bi Sc O O Sc O O Sc Sc O O O Sc O O", "tags": "01001000101100110111010010110011010010011000100000010010000101110110111111221222111211221221211221211122211212222211212222212122211111112111121211111111111111111111", "positions_angstrom": [[7.891, 5.193, 6.428], [9.296, 1.75, 10.466], [6.822, 0.282, 8.158], [1.609, 0.13, 8.108], [3.613, 1.55, 12.316], [0.536, 1.276, 5.987], [8.693, 3.921, 7.092], [8.406, 7.182, 8.129], [5.021, 8.302, 11.985], [0.491, 7.145, 8.022], [8.952, 4.635, 10.206], [7.786, 1.848, 9.963], [2.058, 3.404, 5.478], [9.74, 7.282, 9.068], [9.736, 6.075, 10.201], [7.054, 8.842, 9.92], [4.563, 2.6, 8.367], [4.031, 9.097, 10.93], [3.6, 5.529, 11.835], [7.483, 5.011, 10.85], [5.439, 8.671, 7.861], [2.23, 0.784, 11.839], [3.94, 5.146, 5.34], [1.858, 6.798, 5.749], [3.221, 5.677, 10.267], [4.308, 0.776, 6.038], [6.432, 4.375, 11.949], [2.781, 9.775, 11.692], [6.03, 9.64, 9.012], [7.02, 7.79, 5.955], [9.513, 6.388, 13.565], [9.133, 8.816, 14.404], [7.302, 1.797, 8.424], [9.983, 8.702, 9.811], [4.41, 7.724, 5.594], [0.564, 7.515, 6.425], [8.648, 7.729, 13.324], [9.622, 7.086, 5.798], [4.414, 2.258, 5.289], [4.107, 2.787, 11.396], [0.984, 1.069, 12.81], [1.221, 1.483, 8.911], [6.127, 2.892, 8.464], [3.434, 6.524, 6.075], [7.287, 4.134, 13.238], [3.928, 3.719, 7.412], [5.436, 10.142, 5.681], [4.317, 1.161, 7.63], [8.194, 6.815, 6.549], [3.628, 3.622, 5.823], [8.135, 2.38, 7.14], [5.278, 5.56, 12.089], [0.884, 2.815, 6.407], [3.536, 6.479, 7.685], [10.12, 1.502, 9.115], [1.424, 10.497, 6.487], [8.848, 4.271, 8.653], [2.868, 0.084, 5.75], [5.616, 8.594, 6.245], [9.592, 3.318, 10.998], [0.703, 9.109, 6.168], [7.15, 7.094, 13.391], [0.322, 8.923, 12.439], [4.886, 10.201, 10.056], [10.112, 3.799, 6.319], [5.69, 3.007, 11.581], [3.965, 6.715, 9.224], [1.507, 2.741, 7.924], [5.521, 6.55, 9.545], [8.671, 8.024, 17.736], [9.737, 9.275, 11.295], [3.404, 8.136, 9.789], [0.301, 5.334, 17.289], [7.435, 5.468, 17.019], [9.113, 0.135, 21.243], [7.365, 9.519, 20.956], [9.024, 5.68, 19.099], [5.613, 9.197, 22.768], [7.364, 6.795, 20.764], [7.36, 1.546, 20.757], [5.533, 4.504, 16.671], [2.461, 0.482, 14.974], [2.917, 6.52, 12.888], [3.862, 8.049, 22.345], [5.618, 5.547, 19.046], [5.69, 0.621, 15.21], [0.361, 8.051, 22.349], [0.361, 4.272, 20.959], [2.098, 0.323, 19.163], [3.862, 9.52, 20.954], [7.362, 2.796, 22.343], [5.6, 8.028, 18.157], [7.363, 4.27, 20.957], [4.307, 2.871, 17.379], [3.841, 6.759, 18.618], [2.113, 1.504, 22.712], [2.117, 6.755, 22.721], [1.796, 1.418, 10.401], [5.612, 5.384, 21.248], [9.133, 0.239, 19.134], [7.555, 1.422, 18.71], [3.852, 0.312, 17.078], [3.86, 4.272, 20.958], [5.609, 6.756, 22.716], [5.611, 1.504, 22.711], [1.21, 8.509, 15.048], [8.881, 0.814, 14.96], [3.858, 6.796, 20.761], [6.798, 8.569, 15.566], [3.86, 1.546, 20.757], [9.108, 1.503, 22.716], [0.362, 9.521, 20.956], [2.112, 0.135, 21.242], [0.359, 6.798, 20.766], [7.411, 0.327, 17.003], [7.288, 6.821, 18.554], [7.364, 8.049, 22.347], [2.248, 9.475, 16.334], [2.111, 9.197, 22.769], [0.358, 1.548, 20.759], [3.861, 2.796, 22.343], [9.114, 9.195, 22.772], [9.109, 6.753, 22.725], [0.368, 1.331, 18.485], [9.112, 5.386, 21.251], [9.107, 4.133, 17.438], [0.36, 2.799, 22.345], [5.614, 0.133, 21.241], [2.111, 5.387, 21.25], [3.714, 1.506, 18.737], [0.49, -0.147, 17.052], [9.213, 2.726, 18.826], [5.626, 0.661, 19.105], [3.961, 1.7, 15.48], [2.058, 4.215, 17.276], [5.46, 9.44, 16.646], [5.611, 3.945, 22.77], [2.166, 5.623, 19.087], [2.668, 8.14, 17.859], [2.56, 3.18, 15.527], [2.034, 2.76, 18.645], [9.111, 3.944, 22.773], [7.326, 1.869, 15.442], [2.11, 3.945, 22.772], [8.595, 9.45, 16.203], [5.737, 5.807, 15.152], [0.264, 2.87, 16.818], [0.237, 7.107, 18.497], [1.052, 5.115, 14.731], [0.547, 3.117, 14.59], [5.329, 7.537, 14.218], [3.244, 3.966, 12.105], [8.71, 3.745, 15.428], [1.099, 6.79, 13.791], [9.405, 0.385, 11.36], [3.735, 5.437, 17.033], [6.584, 7.314, 10.988], [0.291, 10.168, 14.092], [4.136, 8.594, 15.476], [3.879, 2.655, 9.812], [8.48, 8.378, 11.852], [7.732, 5.378, 14.591], [5.599, 3.129, 15.158], [7.147, 2.862, 17.302]]}, "run_times": ["melt and quench of 2 cells with the learned potential PET-MAD, 64 runs (164 atoms): 3,296 to 5,388 s each on 4 vCPUs (AMD EPYC).", "r²SCAN relaxation, 126 runs (164 atoms): 92 to 1,962 s each on 16 vCPUs (AMD EPYC, Intel Xeon).", "HSE06 single point, 4 runs (164 atoms): 405 to 858 s each on 16 vCPUs (AMD EPYC, Intel Xeon)."]}